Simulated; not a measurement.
{"formula": "Y3NiIn3Si2", "space_group": "P-62m", "property": "orbital make-up of the electronic states", "method": {"name": "r²SCAN, with Löwdin's projections of the states", "program": "our DFT code", "known_error": "In our tests on 61 crystals, our DFT code and VASP agreed within 0.05 eV on a centre and 1 point on a share nine times in ten, but another choice of orbitals often changes a share by 10 to 60% of itself, and typically moves a centre by 0.1 eV, or by 0.3 for an early metal's d and 0.7 for a metal's p."}, "notes": ["Our DFT code projects the states on free atoms' orbitals, made orthogonal by Löwdin's method, and our own script averages over energy, so counts and shares are approximate.", "A shell's centre is the mean energy of the middle 80% of its filled states, over all its element's atoms, and its marks are the means around their 10% and 90% points. Its count includes its share of the bonds, so a formally empty shell has one too.", "Energies are from the Fermi level, and states are counted down to −12 eV, or −17 for Y 4d, In 5s, In 5p and Si 3p. A shell may have gaps between its marks, so its centre is a mean and needn't be a level. Weight in a distant band can pull a mark far out, and the centre too.", "Densities of states are of both spins, and are converged to about 5%, except beside narrow peaks and in dips. Those at the Fermi level are averaged over about 0.1 eV, so beside a steep edge they take in its tail.", "The rest of the states lies in shells that aren't named, such as most elements' outer s, or in no orbital, as between the atoms. Most metals' empty p shells aren't projected on, so their neighbours' counts and shares take in part of that weight.", "The d shell of Y is wide enough to take in part of the neighbours' states, so its weight in the filled states and at the Fermi level can be too high.", "These states are calculated without spin–orbit coupling, which would split In 5p."], "structure": {"cell": {"a": 7.196, "c": 4.224}, "sites": [["Y", "3f", 0.4046, 0, 0], ["Ni", "1a", 0, 0, 0], ["In", "3g", 0.7577, 0, 0.5], ["Si", "2d", "1/3", "2/3", 0.5]], "relaxed_in": "r²SCAN", "starting_structure": "a calculated one from the Alexandria database"}, "values": {"filled_shells": {"Y 4d": {"electrons_per_atom": 2.2, "centre_eV": -2.59, "lower_mark_eV": -7.1, "upper_mark_eV": -0.4}, "Ni 3d": {"electrons_per_atom": 8.9, "centre_eV": -2.06, "lower_mark_eV": -2.8, "upper_mark_eV": -1.3}, "In 5s": {"electrons_per_atom": 1.0, "centre_eV": -6.55, "lower_mark_eV": -9.5, "upper_mark_eV": -2.4}, "In 5p": {"electrons_per_atom": 2.2, "centre_eV": -3.58, "lower_mark_eV": -8.1, "upper_mark_eV": -1.0}, "Si 3p": {"electrons_per_atom": 3.0, "centre_eV": -3.03, "lower_mark_eV": -6.1, "upper_mark_eV": -1.4}}, "states_at_the_fermi_level_per_eV_per_atom": 0.5, "mean_states_per_eV_per_atom_in_ranges_from_the_fermi_level": {"−1.5 to 0 eV": 0.38, "−0.3 to 0 eV": 0.47, "0 to 0.3 eV": 0.57, "0 to 1.5 eV": 0.56}, "shares_at_the_fermi_level_percent": {"Y 4d": 43, "Ni 3d": 19, "In 5p": 16, "Si 3p": 10, "In 5s": 6, "the rest": 7}, "states_at_the_fermi_level_per_eV_per_atom_of_its_element": {"Y 4d": 0.65, "Ni 3d": 0.84, "In 5s": 0.084, "In 5p": 0.24, "Si 3p": 0.22}}, "ground_state": {"method": "r²SCAN", "program": "our DFT code", "energy_above_hull_meV_per_atom": 96, "magnetic_order": "none"}, "notes_on_the_results": {"notes": ["Within 1.5 eV of the Fermi level the density of states, per eV and atom and averaged over about 0.1 eV, is highest (0.92) at +1.15 eV. Within 1.5 eV of the Fermi level it is lowest (0.19) at −0.75 eV."]}, "run_times": {"this_property": ["Our DFT code, r²SCAN single point with density of states (9 atoms, 324 k-points, 1,936-point k-mesh for the density of states): 21 s on 16 vCPUs (AMD EPYC)."]}}